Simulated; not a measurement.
{"material": "amorphous SiO₂/largely crystalline HfO₂ with an oxide layer of Ti, at 10.9×10¹⁴ cations/cm²", "family": "thinner and thicker dipole layers between amorphous silica and largely crystalline hafnia", "design": {"dopant": "Ti", "codopant": null, "share": 50, "cations": 12}, "added_cations_1e14_per_cm2": {"Ti": 10.88}, "method": "Learned potentials made this structure. NEP89 quenched the two films, and PET-MAD relaxed them, and then, with every mass set to 25 u, melted the middle of the stack at 5000 K, held it at 3200 K for 4.5 ps, cooled it to 1400 K in 9 ps and then to 100 K, and relaxed it. r²SCAN at 500 eV (PAW, Γ point, dipole correction) then relaxed it for up to 12 steps, towards 0.12 eV/Å. Atoms tagged 0 stayed where the potentials put them, and those tagged 2 moved as one body. The undoped stacks' and crystalline oxides' values were calculated beforehand in the DFT code, with the same PAW files. A threshold shift is the vacuum step of a blank, which is the same stack with a layer of HfO₂, less this stack's. The blank's layer has as many cations as this one. What HSE06 adds to the blank is taken from a blank with eight. No cell was tested for whether bonds still join the silica to the hafnia.", "check_against_measurements": "At this dose the method failed its check. With La, Al and Y, mean shifts from the blank were 0.37 V off, where predicting no shift gives 0.29, though the three came out in the measured order. From the stack with no layer, which wasn't the check's zero, they were 0.20 V off. The measured values were interpolated or scaled from other doses, and the other elements and quantities are unchecked at this one. Measured with Ti alone, in other stacks: about +0.25 V for 1 nm of its oxide (Maeng et al., Applied Physics Letters 96, 082905, 2010).", "limits": "There is no silicon channel, gate metal or fixed charge, and the layer was put at the interface by hand. The potentials have no explicit long-range electrostatics. PET-MAD's energies favour large dipoles more than r²SCAN's do, so it probably exaggerates differences between layers. The slab's free faces can set its gap. The melt's height is fixed by an assumed volume for each oxide, which the added thickness mostly repeats.", "note": "This is one small glass. Its step scatters from glass to glass by 0.6 to 1.2 V, depending on the layer, so only the mean of many is a prediction. A state's shares are as the DFT code divides it among the atoms, and another division would give other shares.", "zero_of_the_shifts": "The blank only adds HfO₂ to HfO₂, which should shift nothing, yet its vacuum step lies 0.41 ± 0.05 V from that of the stack with no layer, for an unknown cause. So the zero of these shifts is unsure by about that much, and those from the blank were mostly more negative than the measured ones. This layer's mean shift is negative from the blank and positive from the stack with no layer, so the calculation doesn't show which way it moves a threshold.", "threshold_shift_of_all_cells_V": {"mean": -0.198, "standard_error": 0.073, "cells": 126, "mean_from_the_stack_with_no_layer": 0.211}, "left_out_of_the_mean_because": "the gap was under 0.2 eV", "r2SCAN": {"vacuum_step_hafnia_less_silica_eV": -3.667, "slab_gap_eV": 0.056, "highest_filled_state_shares": {"O": 0.94, "Si": 0.06, "Hf": 0.0, "Ti": 0.0}, "lowest_empty_state_shares": {"O": 0.21, "Si": 0.0, "Hf": 0.04, "Ti": 0.76}, "threshold_shift_V": 1.72, "largest_force_left_eV_per_angstrom": 0.107, "dopants": {"Ti": {"effective_coordination_number": 4.44, "oxygen_bond_angstrom": 1.883, "share_of_its_oxygens_on_Si": 0.34, "share_of_its_oxygens_on_Hf": 0.46}}, "Si_O_Si_bridges": 41, "oxygens_on_one_Si": 14, "O_O_bonds": 0}, "structure_from_the_learned_potentials": {"cell_angstrom": [10.5, 10.5, 30.0], "elements": "O O O O O Si O Si O O O O Si O Si O Si O Si O O O O Si O Si Si Si O Si O O O Si O Si Si O Si Si O O Si O O Si O Si O O O O O O O Si Si O O O O Si O O O O O O Si O O Si O O O O Hf O Hf Hf Hf Hf O O O O O O O Hf O O O O O O Hf O Hf Hf O O O O O O Hf O O O O Hf O Hf O O O Hf O Hf O O O O Hf O O O O O Hf Hf Hf O O Hf Hf O O Hf O Hf Hf Hf O Ti Ti O O O O O O O O Ti Ti O Ti O Ti Ti O Ti O O O Ti O O O O O Ti O O Ti O O Ti", "tags": "111010001010100110011111111010010001111111010010001100111010000001000010112111222221212221211121221211112122112121212222221122122212111112112112111111111111111111111111111111111111", "positions_angstrom": [[5.242, 1.164, 10.373], [2.064, 7.898, 9.955], [6.442, 7.466, 12.231], [7.817, 4.798, 7.942], [10.432, 9.308, 10.619], [1.522, 1.25, 6.191], [5.402, 3.393, 7.685], [4.64, 0.647, 6.322], [6.475, 7.676, 7.43], [2.52, 8.545, 5.371], [3.894, 4.514, 9.729], [1.077, 5.396, 6.672], [4.959, 10.444, 9.31], [9.558, 6.74, 7.903], [8.636, 4.002, 6.786], [0.979, 1.006, 11.542], [0.608, 6.984, 13.81], [3.071, 0.876, 6.077], [10.462, 2.067, 8.545], [6.751, 8.128, 14.85], [0.429, 7.28, 12.202], [7.733, 6.944, 9.652], [4.516, 8.603, 13.437], [0.184, 4.181, 10.693], [9.633, 1.026, 9.478], [1.127, 8.378, 11.21], [6.147, 8.569, 13.399], [1.106, 8.886, 6.089], [9.598, 3.642, 11.817], [4.436, 5.568, 5.69], [0.708, 10.421, 5.628], [0.646, 3.042, 9.659], [4.964, 9.688, 5.689], [10.241, 6.297, 6.484], [1.336, 2.779, 5.586], [7.807, 0.776, 13.098], [5.67, 6.315, 11.366], [8.908, 0.53, 11.961], [3.282, 4.651, 11.217], [10.11, 0.365, 10.893], [4.086, 5.944, 11.897], [9.713, 5.22, 9.918], [2.011, 4.146, 6.218], [9.951, 5.958, 14.307], [1.316, 8.785, 7.715], [4.153, 4.334, 8.17], [3.638, 0.728, 12.462], [5.995, 3.208, 6.161], [0.04, 7.7, 5.706], [4.352, 5.691, 7.311], [1.646, 4.727, 11.278], [7.894, 7.966, 19.308], [7.597, 3.036, 6.055], [9.241, 5.176, 5.816], [3.377, 9.994, 9.454], [2.054, 0.351, 12.593], [6.399, 7.728, 8.988], [9.753, 3.099, 7.527], [6.728, 10.068, 13.078], [5.626, 4.54, 5.296], [3.855, 8.33, 7.61], [4.02, 8.399, 5.98], [4.667, 7.1, 5.244], [5.421, 1.825, 5.557], [1.115, 1.322, 7.736], [6.059, 9.284, 9.545], [2.792, 3.655, 7.571], [5.012, 0.698, 7.907], [2.661, 8.774, 8.632], [3.067, 4.83, 5.176], [5.309, 6.857, 9.894], [8.626, 5.834, 8.872], [1.69, 0.891, 14.062], [7.203, 2.397, 19.685], [2.149, 1.92, 24.822], [0.478, 5.126, 19.134], [3.956, 9.179, 20.728], [6.004, 7.833, 17.351], [7.398, 8.318, 24.395], [2.147, 5.731, 23.3], [0.398, 8.319, 24.398], [0.399, 3.067, 24.398], [7.399, 6.844, 23.007], [9.153, 10.416, 21.105], [0.398, 9.569, 22.813], [0.46, 0.334, 19.278], [0.399, 1.596, 23.008], [5.649, 7.172, 24.822], [0.399, 4.319, 22.815], [7.472, 9.188, 17.603], [9.146, 9.612, 24.769], [1.717, 8.158, 17.588], [2.091, 5.521, 21.188], [7.657, 5.02, 18.81], [9.147, 1.92, 24.821], [9.856, 5.478, 17.029], [3.899, 8.317, 24.399], [7.397, 1.595, 23.007], [5.584, 1.196, 19.01], [5.648, 5.731, 23.3], [9.372, 8.319, 17.206], [4.11, 2.343, 19.99], [5.665, 4.859, 21.032], [2.181, 2.364, 17.661], [2.148, 7.171, 24.824], [3.835, 7.878, 19.062], [5.647, 0.482, 23.297], [9.148, 7.17, 24.823], [5.58, 8.072, 21.081], [2.179, 0.196, 21.195], [3.896, 4.317, 22.816], [0.523, 9.41, 20.73], [7.398, 9.568, 22.812], [9.255, 6.51, 18.746], [3.896, 9.567, 22.814], [5.176, 5.988, 14.256], [2.146, 9.612, 24.772], [2.147, 0.482, 23.298], [0.398, 6.845, 23.009], [9.148, 0.483, 23.296], [5.648, 1.922, 24.822], [5.647, 4.363, 24.774], [4.001, 7.515, 15.859], [9.125, 5.514, 21.049], [7.398, 3.067, 24.398], [3.898, 1.595, 23.009], [7.332, 10.41, 19.272], [3.898, 6.844, 23.011], [7.396, 4.318, 22.814], [2.145, 4.362, 24.775], [7.545, 4.163, 20.658], [9.148, 5.732, 23.299], [7.157, 9.152, 20.84], [7.895, 3.179, 16.376], [5.611, 0.169, 21.07], [2.267, 1.429, 19.47], [3.748, 4.214, 20.645], [9.148, 4.361, 24.771], [3.739, 10.476, 19.057], [9.041, 1.339, 19.348], [5.648, 9.613, 24.771], [2.124, 6.78, 19.363], [4.112, 8.896, 17.344], [3.898, 3.067, 24.399], [2.104, 4.752, 16.717], [0.336, 4.222, 20.819], [6.711, 4.145, 17.326], [1.982, 9.258, 12.298], [5.124, 4.983, 16.671], [2.082, 6.351, 13.972], [10.35, 3.356, 15.658], [5.379, 2.81, 17.75], [8.477, 0.598, 17.346], [0.365, 0.441, 16.291], [6.606, 4.948, 11.468], [0.493, 8.975, 16.509], [5.921, 6.66, 15.818], [2.994, 10.264, 16.275], [0.563, 4.028, 17.326], [9.466, 2.96, 20.691], [9.276, 1.702, 16.135], [9.016, 4.831, 15.366], [7.905, 4.328, 13.925], [4.898, 1.842, 11.963], [6.869, 2.096, 12.583], [8.506, 1.109, 14.527], [3.368, 5.145, 18.984], [3.647, 3.741, 16.898], [7.481, 5.683, 16.207], [3.912, 3.341, 11.965], [5.671, 10.318, 17.42], [0.099, 7.67, 19.723], [0.533, 8.289, 14.83], [2.178, 1.22, 15.79], [2.197, 8.169, 20.914], [9.97, 2.58, 18.047], [7.818, 3.845, 12.292], [3.47, 2.638, 15.526], [1.735, 3.042, 20.581], [3.76, 7.048, 14.065]]}, "structure_after_r2SCAN": {"cell_angstrom": [10.5, 10.5, 30.0], "elements": "O O O O O Si O Si O O O O Si O Si O Si O Si O O O O Si O Si Si Si O Si O O O Si O Si Si O Si Si O O Si O O Si O Si O O O O O O O Si Si O O O O Si O O O O O O Si O O Si O O O O Hf O Hf Hf Hf Hf O O O O O O O Hf O O O O O O Hf O Hf Hf O O O O O O Hf O O O O Hf O Hf O O O Hf O Hf O O O O Hf O O O O O Hf Hf Hf O O Hf Hf O O Hf O Hf Hf Hf O Ti Ti O O O O O O O O Ti Ti O Ti O Ti Ti O Ti O O O Ti O O O O O Ti O O Ti O O Ti", "tags": "111010001010100110011111111010010001111111010010001100111010000001000010112111222221212221211121221211112122112121212222221122122212111112112112111111111111111111111111111111111111", "positions_angstrom": [[5.168, 1.145, 10.368], [2.068, 7.816, 9.903], [6.435, 7.259, 12.344], [7.817, 4.798, 7.942], [10.35, 9.146, 10.48], [1.522, 1.25, 6.191], [5.402, 3.393, 7.685], [4.64, 0.647, 6.322], [6.519, 7.642, 7.45], [2.52, 8.545, 5.371], [3.9, 4.451, 9.741], [1.077, 5.396, 6.672], [4.938, 10.408, 9.288], [9.558, 6.74, 7.903], [8.636, 4.002, 6.786], [0.839, 0.836, 11.454], [0.496, 6.656, 13.611], [3.071, 0.876, 6.077], [10.462, 2.067, 8.545], [6.647, 7.962, 15.024], [0.318, 7.081, 12.041], [7.731, 6.906, 9.706], [4.447, 8.343, 13.517], [0.134, 4.129, 10.689], [9.585, 0.983, 9.389], [1.036, 8.22, 11.096], [6.083, 8.347, 13.509], [1.106, 8.886, 6.089], [9.508, 3.544, 11.774], [4.436, 5.568, 5.69], [0.708, 10.421, 5.628], [0.637, 2.983, 9.693], [4.964, 9.688, 5.689], [10.241, 6.297, 6.484], [1.336, 2.779, 5.586], [7.674, 0.534, 12.923], [5.679, 6.218, 11.329], [8.726, 0.29, 11.748], [3.231, 4.559, 11.194], [9.998, 0.197, 10.748], [4.06, 5.857, 11.868], [9.704, 5.181, 9.912], [2.011, 4.146, 6.218], [9.88, 5.558, 14.085], [1.316, 8.785, 7.715], [4.153, 4.334, 8.17], [3.484, 0.597, 12.398], [5.995, 3.208, 6.161], [0.04, 7.7, 5.706], [4.352, 5.691, 7.311], [1.603, 4.664, 11.27], [7.614, 7.305, 19.011], [7.597, 3.036, 6.055], [9.241, 5.176, 5.816], [3.352, 9.986, 9.467], [1.909, 0.172, 12.49], [6.418, 7.711, 8.979], [9.753, 3.099, 7.527], [6.609, 9.833, 13.088], [5.626, 4.54, 5.296], [3.855, 8.33, 7.61], [4.02, 8.399, 5.98], [4.667, 7.1, 5.244], [5.421, 1.825, 5.557], [1.115, 1.322, 7.736], [6.032, 9.264, 9.576], [2.792, 3.655, 7.571], [5.012, 0.698, 7.907], [2.661, 8.774, 8.632], [3.067, 4.83, 5.176], [5.306, 6.849, 9.912], [8.626, 5.834, 8.872], [1.478, 0.645, 13.967], [6.957, 1.673, 19.53], [1.875, 1.081, 24.619], [0.199, 4.419, 18.938], [3.701, 8.414, 20.514], [5.644, 7.279, 17.312], [7.125, 7.478, 24.192], [1.873, 4.892, 23.097], [0.125, 7.48, 24.195], [0.125, 2.228, 24.194], [7.125, 6.005, 22.804], [8.864, 9.636, 20.884], [0.124, 8.73, 22.61], [0.174, -0.37, 19.059], [0.125, 0.757, 22.805], [5.376, 6.333, 24.618], [0.125, 3.48, 22.612], [7.13, 8.618, 17.134], [8.873, 8.772, 24.566], [1.486, 7.634, 17.433], [1.84, 4.77, 20.974], [7.513, 4.343, 18.668], [8.874, 1.081, 24.618], [9.785, 5.01, 16.784], [3.625, 7.478, 24.196], [7.124, 0.756, 22.804], [5.334, 0.535, 18.79], [5.374, 4.892, 23.096], [9.143, 7.814, 16.997], [3.839, 1.595, 19.808], [5.405, 4.11, 20.853], [1.891, 1.77, 17.524], [1.874, 6.332, 24.621], [3.524, 7.135, 18.868], [5.374, -0.357, 23.094], [8.874, 6.331, 24.62], [5.34, 7.347, 20.826], [1.889, -0.56, 20.983], [3.622, 3.478, 22.613], [0.242, 8.679, 20.507], [7.124, 8.729, 22.608], [8.94, 5.963, 18.387], [3.623, 8.728, 22.611], [5.188, 5.675, 14.113], [1.872, 8.773, 24.569], [1.874, -0.357, 23.095], [0.125, 6.006, 22.805], [8.875, -0.356, 23.093], [5.374, 1.082, 24.619], [5.374, 3.524, 24.571], [3.775, 6.937, 15.699], [8.899, 4.694, 20.968], [7.124, 2.228, 24.195], [3.625, 0.756, 22.806], [7.056, 9.733, 18.973], [3.624, 6.005, 22.808], [7.122, 3.479, 22.611], [1.872, 3.523, 24.571], [7.304, 3.429, 20.469], [8.875, 4.892, 23.096], [6.905, 8.46, 20.548], [7.662, 2.691, 16.184], [5.348, -0.578, 20.843], [1.988, 0.72, 19.284], [3.489, 3.458, 20.448], [8.874, 3.522, 24.568], [3.466, 9.758, 18.869], [8.769, 0.631, 19.071], [5.375, 8.774, 24.568], [1.832, 6.058, 19.185], [3.759, 8.29, 17.188], [3.625, 2.228, 24.196], [1.904, 4.173, 16.558], [0.04, 3.494, 20.609], [6.546, 3.599, 17.159], [1.853, 9.076, 12.235], [4.934, 4.444, 16.478], [1.99, 6.07, 13.76], [10.116, 2.917, 15.456], [5.188, 2.314, 17.684], [8.164, 0.051, 17.061], [0.132, -0.046, 16.145], [6.542, 4.8, 11.37], [0.271, 8.507, 16.369], [5.668, 6.099, 15.795], [2.679, 9.676, 16.087], [0.365, 3.442, 17.148], [9.223, 2.201, 20.445], [9.109, 1.197, 15.978], [8.932, 4.448, 15.157], [7.674, 4.094, 13.83], [4.765, 1.729, 11.957], [6.761, 1.884, 12.499], [8.451, 0.796, 14.313], [3.133, 4.38, 18.774], [3.477, 3.222, 16.842], [7.352, 5.307, 16.222], [3.823, 3.265, 11.998], [5.336, 9.783, 17.147], [-0.178, 6.952, 19.485], [0.338, 7.903, 14.675], [1.988, 0.723, 15.695], [1.906, 7.422, 20.724], [9.691, 1.966, 17.816], [7.706, 3.647, 12.169], [3.369, 2.059, 15.515], [1.48, 2.304, 20.399], [3.699, 6.702, 13.843]]}, "run_times": ["melt and quench of 2 cells with the learned potential PET-MAD, 64 runs (180 atoms): 2,387 to 5,662 s each on 4 vCPUs (AMD EPYC, Intel Xeon).", "r²SCAN relaxation, 128 runs (180 atoms): 97 to 650 s each on 16 vCPUs (AMD EPYC, Intel Xeon).", "HSE06 single point, 4 runs (180 atoms): 464 to 600 s each on 16 vCPUs (AMD EPYC)."]}